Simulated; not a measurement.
{"formula": "Ru2RhAl3", "space_group": "P4/mmm", "property": "electric field gradients and quadrupole couplings", "method": {"name": "r²SCAN", "program": "dft", "known_error": "In our tests on 74 crystals, 83 quadrupole couplings of various elements lay typically 10% from the measured ones, and within 25% four times in five, though small ones can be far off."}, "notes": ["The gradients are for atoms at rest. Vzz is the tensor's principal value of largest size. A coupling is the size of eQVzz/h, for the isotope's tabulated quadrupole moment Q (Stone, IAEA, INDC(NDS)-0833, 2021). A site's number counts its element's sites in the structure's order."], "caution": "Some of these results are doubtful; see the notes after them.", "values": {"sites": {"Ru": {"Vzz_1e21_V_per_m2": 1.03, "asymmetry": 0.0, "isotope": "101Ru", "quadrupole_coupling_size_MHz": 11.5, "highest_NQR_line_MHz": 3.44}, "Rh": {"Vzz_1e21_V_per_m2": -2.43, "asymmetry": 0.0}, "Al1": {"Vzz_1e21_V_per_m2": 0.0}, "Al2": {"Vzz_1e21_V_per_m2": 0.12, "asymmetry": 0.0, "Vzz_axis": "along c", "isotope": "27Al", "quadrupole_coupling_size_MHz": 0.423, "highest_NQR_line_MHz": 0.127}}}, "structure": {"cell": {"a": 2.977, "c": 8.959}, "sites": [["Ru", "2g", 0, 0, 0.333], ["Rh", "1a", 0, 0, 0], ["Al", "1d", 0.5, 0.5, 0.5], ["Al", "2h", 0.5, 0.5, 0.1709]], "relaxed_in": "r²SCAN", "starting_structure": "a calculated one from the Open Quantum Materials Database"}, "ground_state": {"method": "r²SCAN", "program": "dft", "energy_above_hull_meV_per_atom": 13, "magnetic_order": "none"}, "notes_on_the_results": {"notes": ["By Löwdin's projections, Al2's p orbital along the axis of Vzz holds 0.71 electrons, and the two across it 0.71 each on average. These counts move charge from anions to cations, so they compare only between sites with like neighbours, and to about 0.03 electron. In our tests an imbalance of under 0.2 electron followed the gradient poorly.", "At Al1, Vzz is under 0.005 in size, and is counted as zero.", "At Ru and Rh, a coarser mesh of k-points may change the gradient by up to a quarter, or by 0.04 × 10²¹ V/m² where it is small.", "The remaining notes are on the crystal's structure and ground state.", "Another structure of this formula, one built by analogy with a form of LiRu₂Al₃, in space group Cmmm, lies 6 meV per atom below the crystal."]}, "run_times": {"this_property": ["r²SCAN single point with electric field gradients (6 atoms, 4,800 k-points): 9 s on 16 vCPUs (AMD EPYC).", "r²SCAN single point with electric field gradients (6 atoms, 2,250 k-points): 17 s on 4 vCPUs (AMD EPYC).", "r²SCAN single point (6 atoms, 1,152 k-points): 12 s on 4 vCPUs (AMD EPYC).", "Together these used 4.3 vCPU-minutes."]}}